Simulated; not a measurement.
{"step": "RuCl(CO)3* → Ru(CO)3* + Cl*", "face": "RuAl(100)", "about": "Part of a network of reactions for the thermal atomic layer deposition of RuAl on itself. The slab was cut from the crystal at rev-vdW-DF2's lattice (a = 2.993 Å), and is 8.8 Å thick, with its lowest 57% of atoms held and Al outermost. In rev-vdW-DF2 it had the lowest surface energy of 8 endings of 5 low-index faces that aren't polar, each in its smallest cell, at chemical potentials midway between those of the film's equilibria with its two neighbouring solids. In rev-vdW-DF2's tests of this slab with Cl, CO and an adatom, a finer k-mesh than the energies' moved an energy of adsorption by up to 0.02 eV (0.9%), a wider cell (where the site was the same) by 0.02 eV (0.9%), and more held layers by 0.02 eV (1.2%), where the percentages are of those energies' mean size.", "method": "Plane-wave PAW DFT in our DFT code. rev-vdW-DF2 made the structures and vibrations, from starts that learned potentials proposed, and r²SCAN+rVV10, optB88-vdW and RPBE are single points on those structures. optB88-vdW is close kin to rev-vdW-DF2, so their agreement shows little, and RPBE has no dispersion, so it binds large fragments too weakly. A star marks what is adsorbed. Each fragment is alone in its cell on a clean face, where a film that grows is crowded and rough. Energies are electronic, with no zero-point energy unless they say so. The slab is Al48Ru36, with its lowest 48 atoms held, in a cell of 1.07 nm² by 27.5 Å, with a dipole correction. Its k-mesh is 2×2 shifted for structures and 3×3 for energies, which are extrapolated from a Gaussian smearing of 0.2 eV. Each energy had a search for lower electronic states. rev-vdW-DF2's also tested for a magnet, and the other methods have spin only where it found one. Wavenumbers are with the slab held still, so by the reduced mass the stretch of a bond to one of its atoms is too low, by up to about half where that atom is much the lighter. Reactants and products are each at their lowest found, and apart, from runs that aren't among those timed here. Atoms count as bonded within 1.22 times the sum of their covalent radii plus 0.1 Å, and hollows of different stacking aren't told apart.", "search": "The learned potential PET-MAD began 18 scans and 40 guesses with the bonds half made, and refined the lowest, which it also tried at 24 other places. Another learned potential climbed from 32 copies of the lowest tops. DFT tried 2 of the lowest paths, and a lower one may exist. Moves between sites and conformers are taken to be faster than the step. One calculator jumped between all these structures, which is the likely cause of any warning on its trajectory's energy.", "known_errors": ["Against 15 barriers of small molecules on Ru, Rh, Ir and NiAl, derived from measurements (three are those of functionals that match molecular beams, one of them RPBE), the mean absolute error was 0.41 eV (46% of the mean size) in rev-vdW-DF2, 0.50 (55%) in r²SCAN+rVV10, 0.35 (39%) in optB88-vdW and 0.16 (18%) in RPBE. On average rev-vdW-DF2 put the 7 from the gas 0.56 eV (77%) too low, the 5 splittings on the surface 0.29 eV (31%) too low and the 3 recombinations 0.28 eV (22%) too high. In rev-vdW-DF2, 29 differences between them of over 0.2 eV (0.87 on average) were 58% off, and 86% had the right sign. So rev-vdW-DF2 missed our pass mark (0.2 eV and 25%, with differences under 50% off and 85% right in sign). RPBE met it. Trends between faces are barely tested. No measured case had a halogen, a precursor or a large ligand, or was on Mo or a silicide.", "In all 26 whole reactions that were checked against tabulated enthalpies (of metal halides, carbonyls and RuO₄), all four methods put the way from the gaseous precursor to the film too far uphill, by a mean 1.6 to 1.9 eV a molecule (47% to 57% of the mean size). Their spread doesn't show this error, and how it's shared among the steps is unknown.", "A random 162 steps were searched again on PET-MAD alone, about three times as hard and from another seed. In rev-vdW-DF2 its top was over 0.1 eV lower (about 14% of a typical barrier) in 24, and that much higher in 11. Only 10 of the lower ones were converged saddles that lead to the products, and those were at most 0.5 eV lower.", "As a test of the program alone, VASP made r²SCAN+rVV10 single points on the same structures for 1099 steps of smaller fragments without spin. Its barriers differed from our DFT code's by a mean 0.004 eV (0.6% of their mean size), and by at most 0.03."], "outcome": "The top is a saddle that was converged on DFT's forces, with a negative curvature along its mode. DFT relaxations from its two sides gave the structures before and after it. Those could stop at 0.05 eV/Å, so either may be a shelf and no true minimum.", "top_above_the_reactants_eV": {"rev-vdW-DF2": 0.14, "r²SCAN+rVV10": 0.15, "optB88-vdW": 0.09, "RPBE": -0.19, "range": "0.34 eV, 239% of their mean size (0.06 eV without RPBE)"}, "reaction_energy_eV": {"rev-vdW-DF2": -1.3, "r²SCAN+rVV10": -1.23, "optB88-vdW": -1.36, "RPBE": -1.81, "range": "0.58 eV, 41% of their mean size (0.13 eV without RPBE)", "signs": "agree"}, "rates": {"about": "By transition-state theory, at kT/h over the highest in free energy of the top and the two sides, with no tunnelling, diffusion or count of equivalent paths. Where two fragments meet, a constant is per site, and is to be multiplied by both coverages. The adsorbate's atoms vibrate harmonically on a rigid slab, with imaginary modes and those under 50 cm⁻¹ raised to that, which understates the entropy of what is loosely bound.", "°C": [200, 300, 400], "forward": {"rev-vdW-DF2_zero_point_change_to_the_top_eV": 0.0, "rev-vdW-DF2_prefactor_over_the_top_at_300_°C_per_s": "7.5e+13", "log10_rate_constant_per_s": {"rev-vdW-DF2": [12.3, 12.6, 12.9], "r²SCAN+rVV10": [12.2, 12.5, 12.8], "optB88-vdW": [12.9, 13.1, 13.1], "RPBE": [13.0, 13.1, 13.1], "range": [0.8, 0.6, 0.3], "range_without_RPBE": [0.7, 0.6, 0.3]}}, "backward": {"rev-vdW-DF2_zero_point_change_to_the_top_eV": -0.01, "rev-vdW-DF2_prefactor_over_the_top_at_300_°C_per_s": "2.4e+12", "log10_rate_constant_per_s": {"rev-vdW-DF2": [-2.8, -0.2, 1.7], "r²SCAN+rVV10": [-2.2, 0.4, 2.2], "optB88-vdW": [-2.9, -0.3, 1.5], "RPBE": [-7.6, -4.2, -1.8], "range": [5.4, 4.6, 4.0], "range_without_RPBE": [0.7, 0.7, 0.7]}}}, "in_rev-vdW-DF2": {"apart": {"RuCl(CO)3*": "Ru to 3 Al and 1 Ru; C to 4 Al and 1 Ru; O to 2 Al; Cl to 1 Al", "Ru(CO)3*": "Ru to 4 Al and 1 Ru", "Cl*": "Cl to 1 Al"}, "along_the_path": {"before": {"eV_against_the_top_on_the_structures_mesh": -0.05, "parting_Ru1–Cl8_Å": 2.56, "bonded": "Ru to 3 Al; Cl to 1 Al"}, "top": {"eV_against_the_top_on_the_structures_mesh": 0.0, "parting_Ru1–Cl8_Å": 2.89, "bonded": "Ru to 4 Al and 1 Ru; Cl to 1 Al"}, "after": {"eV_against_the_top_on_the_structures_mesh": -1.23, "parting_Ru1–Cl8_Å": 4.76, "bonded": "Ru to 4 Al and 1 Ru; Cl to 1 Al"}}, "at_the_top": {"bonds_to_the_slab_Å": {"Ru1–Al(s)": [2.58, 2.8, 2.8, 3.12], "Ru1–Ru(s)": [3.14], "Cl8–Al(s)": [2.26]}, "own_bonds_Å": {"Ru1–C2": 1.93, "C2–O3": 1.16, "Ru1–C4": 1.93, "C4–O5": 1.16, "Ru1–C6": 1.85, "C6–O7": 1.16}, "bader_charge_e": -1.79, "bader_charges_e": {"Ru1": 0.04, "C2": 0.72, "O3": -1.11, "C4": 0.72, "O5": -1.11, "C6": 0.84, "O7": -1.12, "Cl8": -0.77}, "work_function_eV": {"clean": 3.36, "with_it": 4.59}, "d_band_centre_of_the_bonded_atoms_when_clean_eV": -1.24, "largest_move_of_a_slab_atom_Å": 0.16, "wavenumbers_cm-1": "86i 35 54 57 63 89 90 95 98 106 132 240 318 322 365 419 425 458 513 520 551 1900 1907 1968", "structure_Å": "Ru1 0.00 0.00 1.91; C2 -1.65 -0.63 2.68; O3 -2.57 -0.94 3.33; C4 1.77 0.05 2.68; O5 2.73 0.12 3.33; C6 -0.33 1.65 2.69; O7 -0.53 2.66 3.22; Cl8 0.56 -2.80 2.39; Ru(s) 0.08 -0.41 -1.21; Al(s) -1.98 -0.79 0.09; Al(s) 0.51 -2.52 0.14; Al(s) 2.13 0.03 0.09; Al(s) -0.35 1.72 0.02"}}, "notes": ["In RPBE the top lies below the reactants or the products, so the barrier is only the rise to the higher of those."], "run_times": ["a search for a fragment's poses with the learned potential PET-MAD (92 atoms): 879 s on 16 vCPUs (Intel Xeon).", "a search for a step's saddles with the learned potential PET-MAD (92 atoms): 887 s on 16 vCPUs (Intel Xeon).", "rev-vdW-DF2 search for a saddle and its ends in our DFT code, with the learned potential PET-MAD choosing the steps (92 atoms): 715 s on 16 vCPUs (AMD EPYC).", "rev-vdW-DF2 relaxation of a slab in our DFT code (84 atoms): 28 s on 16 vCPUs (AMD EPYC).", "rev-vdW-DF2 single point on a slab in our DFT code, with a search for lower electronic states, 3 runs (84 to 92 atoms): 16 to 229 s each on 16 vCPUs (AMD EPYC).", "r²SCAN+rVV10 single point on a slab in our DFT code, with a search for lower electronic states, 2 runs (84 to 92 atoms): 105 to 306 s each on 16 vCPUs (AMD EPYC, Intel Xeon).", "optB88-vdW single point on a slab in our DFT code, with a search for lower electronic states, 2 runs (84 to 92 atoms): 30 to 47 s each on 16 vCPUs (AMD EPYC).", "RPBE single point on a slab in our DFT code, with a search for lower electronic states, 2 runs (84 to 92 atoms): 25 to 32 s each on 16 vCPUs (AMD EPYC).", "searches for saddles and their ends with a learned potential, and not DFT (92 atoms): 25 s on one shared H100.", "rev-vdW-DF2 force constants of an adsorbate by finite differences in our DFT code, 2 runs (92 atoms): 907 to 987 s each on 16 vCPUs (Intel Xeon)."]}